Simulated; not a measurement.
{"formula": "Cs3MnS3", "space_group": "Cmce", "property": "magnetic ordering temperature, exchange couplings and magnons", "method": {"name": "r²SCAN linear response, with a classical Monte Carlo", "program": "The DFT code and UppASD 6.0.2", "known_error": "On insulators it came within a fifth of the measured ordering temperature for 10 of 16 in our first test, but within a quarter for only 3 of 11 in a second, where it gave 0.5 to 5 times the measured one."}, "notes": ["These values belong to the calculated collinear order, which may well not be the real one, and another order would have others.", "The spins are turned slightly, with all the electrons free to relax, and the energy is mapped on E = −Σ J e·e over pairs of unit vectors, so a positive J favours parallel spins.", "The response is on a k-mesh of 45 points, with 292 empty bands and a smearing of 0.05 eV.", "The model leaves out anisotropy, which can hold a collinear order against a small gain.", "The Curie–Weiss temperature is much rougher than an ordering temperature, and can have the wrong sign where couplings compete.", "A coupling's neighbours are the number of such pairs that an atom of its first site has, on average.", "With the same couplings, quantum spins S would have mean-field and Curie–Weiss temperatures (S + 1)/S times as large as these classical ones.", "For Cr, Mn, Fe and Ni, r²SCAN's couplings are about 1.1 to 1.7 times too strong (judging by Alaei et al., arXiv:2504.15764). Classical spins order too low, which partly hides that in the temperature.", "The remaining notes are on the crystal's structure and ground state.", "Without a U, the gap in r²SCAN+rVV10 of a compound with moments on an open d shell can be several times too narrow.", "r²SCAN+rVV10 can choose the wrong magnetic order, or give one to a crystal that really has none."], "caution": "Some of these results are doubtful; see the notes after them.", "values": {"neel_temperature_K": null, "mean_field_temperature_K": null, "curie_weiss_temperature_K": -498, "model_keeps_the_order": false, "magnon_bandwidth_meV": null, "mean_spins_with_what_they_induce_μB": {"Mn": 3.83}, "chief_couplings": [{"pair": "Mn–Mn", "distance_Å": 2.97, "neighbours": 1, "spins": "opposed", "J_meV": -127.5}, {"pair": "Mn–Mn", "distance_Å": 7.31, "neighbours": 2, "spins": "parallel", "J_meV": -0.8}, {"pair": "Mn–Mn", "distance_Å": 7.5, "neighbours": 4, "spins": "parallel", "J_meV": 0.3}, {"pair": "Mn–Mn", "distance_Å": 7.89, "neighbours": 2, "spins": "opposed", "J_meV": -0.8}, {"pair": "Mn–Mn", "distance_Å": 9.46, "neighbours": 2, "spins": "opposed", "J_meV": 0.12}]}, "structure": {"cell": {"a": 19.608, "b": 7.307, "c": 13.089}, "sites": [["Cs", "8f", 0, 0.1159, 0.1924], ["Cs", "16g", 0.1765, 0.1481, 0.8736], ["Mn", "8d", 0.4242, 0, 0], ["S", "8f", 0, 0.2255, 0.4504], ["S", "16g", 0.1456, 0.1365, 0.6136]], "relaxed_in": "r²SCAN+rVV10", "starting_structure": "a guess, made by putting other elements into another crystal's structure, and relaxing or resizing it with learned potentials"}, "ground_state": {"method": "r²SCAN+rVV10", "program": "dft", "energy_above_hull_meV_per_atom": 23, "magnetic_order": "antiferromagnetic"}, "notes_on_the_results": {"notes": ["In this calculation it is an insulator, with a gap of 0.46 eV. That is judged on a k-mesh, between whose points so narrow a gap may close.", "All of one atom's couplings add up to: Mn +128 meV. In such a sum each counts as positive where it favours this order. The model fades them out between 7 and 14 Å, and each sum is of the faded ones, though the chief couplings are given whole. In the model, parallel spins lie 128 meV per spin above this order, with the structure held.", "Cooled in UppASD, the model ends in a spiral or canted state, 0.17 meV per spin below this order. That gain is 0.3% of the cooled state's energy. In that state the Mn–Mn pairs at 7.75 Å that are opposed in this order have a mean cosine of +0.96, and the Mn–Mn pairs at 9.46 Å that are opposed in this order have a mean cosine of +0.97.", "In a classical Monte Carlo (UppASD) it is disordered even at a twenty-fifth of the 496 K of mean field, so no ordering temperature or magnons are given. Its couplings of over a twentieth of the strongest join the spins only into small groups."]}, "run_times": {"this_property": ["r²SCAN single point (28 atoms, 16 k-points, spin-polarised, light settings): 26 s on 16 vCPUs (Intel Xeon).", "r²SCAN single point with exchange couplings (28 atoms, 45 k-points, spin-polarised): 17 min on 16 vCPUs (Intel Xeon).", "UppASD, classical Heisenberg Monte Carlo temperature scan with the model's ground state (4 spins and 106 couplings per cell, supercells of some thousands of spins): 11 s on 16 vCPUs (AMD EPYC).", "Together these used 4.8 vCPU-hours."]}}